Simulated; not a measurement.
{"formula": "Ti2Ge3Si", "space_group": "C222_1", "property": "lattice thermal conductivity", "of": {"temperature_K": 300}, "method": {"name": "the phonons' Boltzmann equation with three-phonon, four-phonon and isotope scattering but none by electrons, and wave-like tunnelling between branches, on forces from r²SCAN", "program": "The DFT code, phono3py 4.13 and FourPhonon 1.3, with our own scripts for the force constants", "known_error": "In our test on six metals, against the lattice's part in published calculations that have the electrons' scattering, three came within 15% and three were about 2 to 4 times too high, and four carbides and nitrides that we checked for their high values were 4 to 9 times too high."}, "notes": ["The conductivity is the ordered model's. Scattering by disorder is left out, so the disordered alloy's may be several times lower, above all where it mixes unlike masses.", "The conductivity is a mean over directions, for the perfect lattice as it is at 0 K, whether or not that survives to this temperature.", "The force constants were fitted to the forces in 118 randomly displaced supercells, without the long-range forces of Born charges, which need a gap.", "In r²SCAN the crystal has no gap, or one of under 0.1 eV. Heat that electrons carry, which is most of a good metal's, is left out, and so is their scattering of phonons. In our test, InAs, InSb and black phosphorus, whose calculated gaps are under 0.1 eV, came within 13% of their measured conductivities. Cu, TiC and θ-TaN came within 15% of the lattice's part in published calculations that have that scattering, but W was 4 times as high. Al was about 2 to 3.5 times as high as published even without it. TiN, HfN, TaC and NbC, which were checked for their high values, were 4 to 9 times as high as published lattice parts.", "The strongest bonds set the cubic forces' share, which says little of a loosely held atom.", "The carriers' medians are weighted by the heat that each mode carries, and that of the free path needn't be the product of the other two. These medians follow whichever modes still carry the heat, so more scattering can raise them.", "Branches are counted from the lowest at each wavevector.", "The phonons' mesh has 770 wavevectors, and a listed mode's share of the heat is that of all its equivalent wavevectors together. The modes nearest Γ also stand for the longer waves that the mesh misses, so their shares, and those of the lowest frequencies, depend on the mesh.", "Tunnelling between branches is in the conductivity, and is left out of the shares of the heat and of the medians. Tunnelling isn't calculated again for any figure in grains, with one isotope or without four-phonon scattering.", "The grains' walls are taken to scatter every phonon.", "The heat capacity and the diffusivity too are the vibrations' alone.", "The supercells' electrons are smeared by 0.2 eV, which weakens any anomaly that comes from the Fermi surface.", "Wavevectors q are in the reciprocal axes of the conventional cell."], "caution": "Some of these results are doubtful; see the notes after them.", "structure": {"cell": {"a": 4.967, "b": 8.526, "c": 8.701}, "sites": [["Ti", "4a", 0.2468, 0, 0], ["Ti", "4b", 0, 0.2484, 0.25], ["Ge", "4b", 0, 0.5824, 0.25], ["Ge", "8c", 0.2443, 0.1661, 0.5032], ["Si", "4b", 0, 0.9156, 0.25]], "relaxed_in": "r²SCAN", "starting_structure": "an ordered model of a disordered alloy, made by putting other elements into a structure from the Materials Project or the Crystallography Open Database and relaxing it with the learned potential PET-OMat"}, "values": {"conductivity_W_per_m_K": 8.1, "conductivity_by_axis_W_per_m_K": {"a": 6.5, "b": 7.6, "c": 10}, "isotopically_pure_conductivity_W_per_m_K": 8.4, "conductivity_in_100_nm_grains_W_per_m_K": 4.3, "lattice_thermal_diffusivity_mm2_per_s": 3.3, "isochoric_heat_capacity_MJ_per_m3_K": 2.47, "heat_carriers": {"median_free_path_nm": 87, "median_speed_km_per_s": 3.4, "median_lifetime_ps": 23, "percent_of_heat_capacity_that_carries_half_the_heat": 0.38}, "frequency_below_which_heat_is_carried_cm-1": {"50%": 62, "90%": 146}, "percent_of_heat_by_frequency_cm-1": {"0 to 20": 6, "20 to 40": 21, "40 to 60": 18, "60 to 80": 26, "80 to 100": 11, "100 to 120": 6, "120 to 140": 2, "140 to 160": 2, "160 to 180": 2, "180 to 200": 2, "over 200": 5}, "percent_of_heat_by_branch": {"1": 32, "2": 19, "3": 30, "4": 3, "5": 3, "6": 0, "7 to 36": 12}, "modes_that_carry_the_most_heat": [{"branch": 1, "at": "q = (0, 1/7, 0)", "equivalent_wavevectors": 2, "frequency_cm-1": 19, "speed_km_per_s": 3.4, "lifetime_ps": 430, "percent_of_heat": 5.5}, {"branch": 3, "at": "q = (0, 1/7, 1/5)", "equivalent_wavevectors": 4, "frequency_cm-1": 62, "speed_km_per_s": 6.5, "lifetime_ps": 40, "percent_of_heat": 4.2}, {"branch": 3, "at": "q = (1/11, 1/7, 1/5)", "equivalent_wavevectors": 8, "frequency_cm-1": 71, "speed_km_per_s": 6.0, "lifetime_ps": 26, "percent_of_heat": 4.1}, {"branch": 1, "at": "q = (0, 0, 1/5)", "equivalent_wavevectors": 2, "frequency_cm-1": 26, "speed_km_per_s": 3.3, "lifetime_ps": 200, "percent_of_heat": 3.6}, {"branch": 3, "at": "q = (1/11, 0, 1/5)", "equivalent_wavevectors": 4, "frequency_cm-1": 66, "speed_km_per_s": 6.5, "lifetime_ps": 29, "percent_of_heat": 3.0}, {"branch": 3, "at": "q = (0, 0, 1/5)", "equivalent_wavevectors": 2, "frequency_cm-1": 57, "speed_km_per_s": 7.1, "lifetime_ps": 32, "percent_of_heat": 2.7}, {"branch": 3, "at": "q = (1/11, 0, 0)", "equivalent_wavevectors": 2, "frequency_cm-1": 39, "speed_km_per_s": 6.1, "lifetime_ps": 50, "percent_of_heat": 2.3}, {"branch": 1, "at": "q = (1/11, 1/7, 0)", "equivalent_wavevectors": 4, "frequency_cm-1": 30, "speed_km_per_s": 3.6, "lifetime_ps": 74, "percent_of_heat": 2.1}], "heat_capacity_weighted_anharmonic_linewidth_percent_of_frequency": 0.94, "cubic_forces_at_classical_thermal_displacements_percent_of_harmonic": 15, "four_phonon_percent_of_heat_carrying_phonons_scattering": 4, "tunnelling_percent_of_conductivity": 2}, "ground_state": {"method": "r²SCAN", "program": "dft", "energy_above_hull_meV_per_atom": 77, "magnetic_order": "none"}, "notes_on_the_results": {"notes": ["Its phonons live so long that scattering by electrons, which is left out, may well dominate. So the conductivity may be several times too high, and fall too fast with temperature.", "The conductivity would be 4% higher without four-phonon scattering, and unchanged in the relaxation-time approximation.", "Our own correction for the longest sound waves, which phono3py's mesh samples poorly, gives 17% of the conductivity.", "A separate calculation of its harmonic spectrum, by frozen waves, found no imaginary mode at its own wavevectors."]}, "run_times": {"this_property": ["Drawing of randomly displaced supercells: 2 s on 4 vCPUs (Intel Xeon).", "r²SCAN single point, 122 runs: from 12 s (36 atoms, 3×3×3 k-mesh) to 5.0 min (60 atoms, 30 k-points) on 16 vCPUs, summing to 69 min.", "phono3py and FourPhonon, phonon Boltzmann transport with three-phonon scattering and randomly sampled four-phonon processes, after a fit of force constants to given forces (12 atoms, 770 three-phonon q-points): 4.3 min on 16 vCPUs (Intel Xeon).", "Together these used 19 vCPU-hours."]}}